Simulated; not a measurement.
{"formula": "Mg2ZnWN4", "space_group": "I-42m", "property": "elastic stiffness", "method": {"name": "r²SCAN, from the stresses under strains of about 1% with the atoms relaxed, at 0 K", "program": "our DFT code", "known_error": "In our tests of r²SCAN on semiconductors and insulators without moments, the bulk modulus was typically 6% from the measured one (167 crystals), and the shear modulus 4%, mostly too high (57)."}, "notes": ["The constants are the independent ones, in Voigt's notation, with x along a and y in the plane of a and b.", "The first three moduli are a polycrystal's, as Hill's means of Reuss's and Voigt's bounds, and they give the sound speeds and the Debye temperature. The hydrostatic bulk modulus is a single crystal's, in the limit of zero pressure. The minimum conductivity is Cahill's estimate of what vibrations alone would carry in the same solid fully disordered, at high temperature, and isn't the crystal's.", "An elastically stable crystal can still have unstable vibrations.", "The values leave out spin–orbit coupling.", "The remaining notes are on the crystal's structure and ground state.", "The gap in r²SCAN is typically 20 to 30% too narrow, by our tests."], "values": {"bulk_modulus_GPa": 141, "shear_modulus_GPa": 66.2, "young_modulus_GPa": 172, "poisson_ratio": 0.3, "elastically_stable": true, "elastic_constants_GPa": {"C11": 196, "C12": 112, "C13": 113, "C33": 207, "C44": 86.0, "C66": 91.0}, "density_g_per_cm3": 5.82, "hydrostatic_bulk_modulus_GPa": 141, "bulk_modulus_bounds_GPa": [141, 141], "shear_modulus_bounds_GPa": [62.3, 70.0], "universal_anisotropy_index": 0.62, "bulk_over_shear_modulus": 2.14, "young_moduli_along_x_y_z_GPa": [115, 115, 124], "linear_compressibilities_along_x_y_z_per_TPa": [2.46, 2.46, 2.14], "longitudinal_sound_speed_km_per_s": 6.28, "transverse_sound_speed_km_per_s": 3.37, "mean_sound_speed_km_per_s": 3.77, "debye_temperature_K": 481, "minimum_lattice_thermal_conductivity_W_per_m_K": 1.3}, "structure": {"cell": {"a": 4.647, "c": 9.357}, "sites": [["Mg", "4d", 0, 0.5, 0.25], ["Zn", "2a", 0, 0, 0], ["W", "2b", 0, 0, 0.5], ["N", "8i", 0.2319, 0.2319, 0.3842]], "relaxed_in": "r²SCAN", "starting_structure": "a calculated one from the Alexandria database"}, "ground_state": {"method": "r²SCAN", "program": "our DFT code", "energy_above_hull_meV_per_atom": 32, "magnetic_order": "none"}, "repeats": [{"of": "small strains", "report": ["VASP relaxed and strained the crystal again, in r²SCAN.", "Elastic constants in GPa (atoms relaxed under strains of about 1%, x along a and y in the plane of a and b): C₁₁ = 197, C₁₂ = 113, C₁₃ = 114, C₃₃ = 209, C₄₄ = 86.4, C₆₆ = 91.1.", "A polycrystal, by Hill's mean: bulk modulus 143 GPa, shear modulus 66.2 GPa, Young's modulus 172 GPa, Poisson's ratio 0.30."], "run_times": {"this_calculation": ["The learned potential PET-OMat, finite-difference Hessian to precondition DFT's relaxation, 5 runs (8 atoms): 8 to 10 s each on 4 vCPUs (AMD EPYC), summing to 44 s."]}}], "run_times": {"this_property": ["Our DFT code, r²SCAN relaxation in a fixed cell for the elastic constants, 2 runs (8 atoms, 200 k-points, 5 steps): 6 to 10 s each on 16 vCPUs (AMD EPYC).", "Our DFT code, r²SCAN relaxation in a fixed cell for the elastic constants, 2 runs (8 atoms, 200 k-points): 19 s (4 steps) and 21 s (6 steps) on 4 vCPUs (AMD EPYC).", "Together these used 6.9 vCPU-minutes."]}}